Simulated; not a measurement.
{"formula": "GdMg3", "space_group": "Fm-3m", "property": "magnetic moments under pressure", "method": {"name": "r²SCAN, from cells of slightly less and more volume with the shape and atoms relaxed, at 0 K", "program": "dft", "known_error": "In our tests of r²SCAN on three strongly magnetic metals, the net moment's fall with pressure was within 12% of the measured one in two of them, but three times too small in YFe₂, and in 29 crystals whose d ln m/d ln V was 1 or more, another meta-GGA found no magnetic order in half, and typically differed by a factor of two in the rest."}, "notes": ["The remaining notes are on the crystal's structure and ground state.", "A real form can lie above another if it is made at high pressure or temperature. DFT can also misrank two forms, as r²SCAN puts rutile above anatase, and hcp Co above bcc.", "r²SCAN can choose the wrong magnetic order in a metal."], "caution": "The crystal's structure or ground state is in some doubt; see the notes after the results.", "values": {"log_moment_slope_with_log_volume": 0.11, "hydrostatic_bulk_modulus_GPa": 41.3}, "structure": {"cell": {"a": 7.333}, "sites": [["Gd", "4a", 0, 0, 0], ["Mg", "4b", 0.5, 0.5, 0.5], ["Mg", "8c", 0.25, 0.25, 0.25]], "relaxed_in": "r²SCAN", "starting_structure": "a measured one from the Crystallography Open Database"}, "ground_state": {"method": "r²SCAN", "program": "dft", "energy_above_hull_meV_per_atom": 17, "magnetic_order": "antiferromagnetic"}, "notes_on_the_results": {"notes": ["With 2% less and more volume (steps of 0.02 in ln V), and the shape and atoms relaxed, in the same magnetic order, the pressure changes by +0.86 and −0.80 GPa, which is a bulk modulus of 41.3 GPa.", "The integral of the spin density's size, which is 2.10 μB per atom, changes by −0.22% when squeezed and by +0.23% when stretched, so d ln m/d ln V is 0.11.", "The remaining notes are on the crystal's structure and ground state.", "The crystal lies 17 meV per atom above another structure of this formula, one built by analogy with a form of TmMg₃, in space group Pm-3m.", "In its magnetic order, a distortion strains the crystal by up to 0.3%, which is averaged out in the structure that is given."]}, "run_times": {"this_property": ["r²SCAN relaxation in a fixed cell, 5 runs (8 atoms, 500 k-points, spin-polarised): from 12 s (1 step) to 20 s (3 steps) on 16 vCPUs (AMD EPYC), summing to 80 s."]}}